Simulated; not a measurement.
{"formula": "BaSn2O3", "space_group": "Cmcm", "property": "effective masses", "method": {"name": "r²SCAN without spin–orbit coupling or phonons, as the bare bands' conductivity masses, averaged over each edge's carriers at 300 K", "program": "The DFT code and BoltzTraP2 26.3.1", "known_error": "In our tests against HSE06 with spin–orbit coupling, r²SCAN's mean masses were 8% off for the electrons of 12 semiconductors and 13% off for the holes of nine, which were mostly too light."}, "notes": ["A carrier's mass is the harmonic mean over directions.", "The distance to the next band is the least at one k-point, among the states within 0.1 eV of the edge.", "Coordinates of k are in the reciprocal axes of the conventional cell."], "caution": "The crystal's structure or ground state is in some doubt; see the notes after the results.", "structure": {"cell": {"a": 6.272, "b": 9.735, "c": 8.184}, "sites": [["Ba", "4c", 0, -0.0011, 0.25], ["Sn", "8f", 0, 0.3369, 0.5047], ["O", "4c", 0, 0.7068, 0.25], ["O", "8e", 0.2829, 0, 0]], "relaxed_in": "r²SCAN", "starting_structure": "a calculated one from the Open Quantum Materials Database"}, "values": {"electron_mass_mₑ": 0.26, "electron_masses_by_direction_mₑ": {"along a": 0.13, "along b": 0.36, "along c": 1.1}, "electron_density_of_states_mass_mₑ": 0.36, "effective_density_of_conduction_states_at_300_K_per_cm3": 5.4e+18, "conduction_bottom_at": "zone-boundary point k = (0, 1, 0)", "distance_to_the_next_conduction_band_eV": 0.58, "hole_mass_mₑ": 0.4, "hole_masses_by_direction_mₑ": {"along c": 0.29, "along a": 0.37, "along b": 0.84}, "hole_density_of_states_mass_mₑ": 0.67, "effective_density_of_valence_states_at_300_K_per_cm3": 1.4e+19, "valence_top_at": "near k = (0, 0.67, 0)", "distance_to_the_next_valence_band_eV": 0.62}, "ground_state": {"method": "r²SCAN", "program": "dft", "energy_above_hull_meV_per_atom": 88, "magnetic_order": "none"}, "notes_on_the_results": {"notes": ["The remaining notes are on the crystal's structure and ground state.", "Another structure of this formula, one from OQMD in space group C2/c, lies 5 meV per atom below the crystal.", "At its size, the gap in r²SCAN is typically 20 to 40% too narrow, by our tests, and can be under half the real one."]}, "run_times": {"this_property": ["r²SCAN single point with band energies, 2 runs (12 atoms, 48 k-points): 11 s (bands at 1 k-point) and 13 s (bands at 48 k-points) on 4 vCPUs (AMD EPYC).", "r²SCAN single point with band energies, 5 runs (12 atoms, 48 k-points): from 10 s (bands at 242 k-points) to 12 s (bands at 236 k-points) on 16 vCPUs (AMD EPYC), summing to 55 s.", "BoltzTraP2, band interpolation and Boltzmann transport (12 atoms, 3 bands, 675 irreducible k-points): 24 s on 4 vCPUs (Intel Xeon).", "Together these used 18 vCPU-minutes."]}}